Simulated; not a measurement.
{"formula": "Ba4Si2Te5Se3", "space_group": "P1", "property": "second-order optical susceptibility", "method": {"name": "r²SCAN perturbation theory to third order, for the electrons at low frequency with the ions held, on the structure from r²SCAN+rVV10", "program": "The DFT code, with our own scripts for the figures over directions", "known_error": "In our tests on 17 crystals with gaps over 1.5 eV in r²SCAN, a main entry was typically 15% from the one measured with infrared light and at worst 3 times it, in NaNO₂, and small entries were far rougher."}, "notes": ["The response has local fields but no excitons, and keeps r²SCAN's own gap, which is about 1.8 eV on its k-mesh, though a mesh can miss the band edges.", "d is half of χ⁽²⁾, in Voigt's notation with x along a, y along b and z normal to both. Symmetry, and Kleinman's at low frequency, gives the entries that aren't listed, and all change sign in the inverted crystal.", "A powder's d is Kurtz and Perry's root mean square over orientations, which ignores phase matching. The largest d is a size, without its sign.", "The values leave out spin–orbit coupling.", "The remaining notes are on the crystal's structure and ground state.", "The gap in r²SCAN+rVV10 is typically 20 to 30% too narrow, by our tests.", "With spin–orbit coupling a gap in r²SCAN+rVV10 is usually too narrow, so it needn't be nearer the real one than the gap without."], "values": {"powder_d_pm_per_V": 5.5, "largest_d_with_pump_and_harmonic_polarised_alike_pm_per_V": 9.7, "light_polarised_for_that_d": "at θ = 43° from z and φ = −137° from x", "d_pm_per_V": {"d22": 4.69, "d13": 4.69, "d16": 3.09, "d23": 2.8, "d33": -2.64, "d11": -2.61, "d12": 2.42, "d14": -1.18, "d32": 1.08, "d31": -0.24}, "refractive_indices_for_light_polarised": {"at θ = 69° from z and φ = −61° from x": 2.404, "at θ = 80° from z and φ = −155° from x": 2.443, "at θ = 23° from z and φ = 92° from x": 2.484}, "miller_ratio_pm_per_V": 0.045}, "structure": {"cell": {"a": 7.277, "b": 7.364, "c": 9.447, "alpha": 71.27, "beta": 89.91, "gamma": 89.97}, "sites": [["Ba", "1a", 0, 0, 0], ["Ba", "1a", 0.0003, 0.9572, 0.5092], ["Ba", "1a", 0.4804, 0.4639, 0.3772], ["Ba", "1a", 0.4864, 0.4251, 0.9035], ["Si", "1a", 0.487, 0.0049, 0.7416], ["Si", "1a", 0.9902, 0.4149, 0.1545], ["Te", "1a", 0.4928, 0.8086, 0.5677], ["Te", "1a", 0.494, 0.8429, 0.0202], ["Te", "1a", 0.754, 0.2279, 0.6791], ["Te", "1a", 0.9918, 0.6124, 0.3273], ["Te", "1a", 0.9946, 0.5866, 0.8785], ["Se", "1a", 0.2387, 0.216, 0.2095], ["Se", "1a", 0.2412, 0.2033, 0.6866], ["Se", "1a", 0.7433, 0.2169, 0.2097]], "relaxed_in": "r²SCAN+rVV10", "starting_structure": "a guess, made by putting other elements into another crystal's structure, and relaxing or resizing it with learned potentials"}, "ground_state": {"method": "r²SCAN+rVV10", "program": "dft", "energy_above_hull_meV_per_atom": 7, "magnetic_order": "none"}, "notes_on_the_results": {"notes": ["Miller's ratio is the powder's d over the cube of the mean linear susceptibility. The run bounds its own numerical error at 0.02 pm/V in an entry of d."]}, "run_times": {"this_property": ["r²SCAN DFPT Raman tensors and χ⁽²⁾ with their ground state (14 atoms, 36 k-points, 100-point k-mesh for the density and further k-points of its own for the field's response): 10 min on 16 vCPUs (Intel Xeon)."]}}